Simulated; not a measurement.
{"formula": "Rb2Sb2Te3S", "space_group": "P1", "property": "relaxed structure and formation energy", "method": {"name": "r²SCAN+rVV10", "program": "dft"}, "notes": ["The values with spin–orbit coupling rest on a further run, with no atom moved. All the others leave it out.", "The hull is built from a list of measured and predicted phases of these elements, in the same method. Most of those were relaxed by a learned potential and then loosely by DFT, which in a few left the potential's cell as it was.", "A label such as Rb1 counts that element's sites, in the structure's order.", "The formation energy is relative to bcc Rb, rhombohedral Sb, trigonal Te and orthorhombic S₈.", "Our list of phases has no other structure of this formula, so none was compared.", "The gap in r²SCAN+rVV10 is typically 20 to 30% too narrow, by our tests.", "With spin–orbit coupling a gap in r²SCAN+rVV10 is usually too narrow, so it needn't be nearer the real one than the gap without."], "caution": "Some of these results are doubtful; see the notes after them.", "values": {"formation_energy_eV_per_atom": -0.639, "energy_above_hull_meV_per_atom": 33, "cohesive_energy_eV_per_atom": 2.87, "band_gap_eV": 1.34, "gap_is_direct": false, "least_direct_gap_eV": 1.49, "density_g_per_cm3": 4.4, "volume_Å3_per_atom": 39.13, "magnetic_order": "none", "formation_energy_with_spin_orbit_eV_per_atom": -0.634, "band_gap_with_spin_orbit_eV": 1.23, "least_direct_gap_with_spin_orbit_eV": 1.35, "dimensions_of_bonding": 3, "is_polar": true, "nearest_neighbours_Å": {"Sb–S": 2.39, "Sb–Te": 2.78, "Rb–S": 3.32}, "neighbours": {"Rb1": "2 S at 3.32 Å, 4 Te (3 at 3.62 to 3.71 and 1 at 4.25 Å) and 1 Sb at 3.91 Å [1 more Te at 4.75 Å]", "Rb2": "1 S at 3.32 Å, 5 Te at 3.51 to 4.00 Å and 1 Sb at 4.00 Å", "Sb1": "1 S at 2.39 Å and 3 Te (1 at 2.84, 1 at 3.07 and 1 at 3.20 Å) [SbSTe₃, with angles of 87 to 176°]", "Sb2": "3 Te (1 at 2.78, 1 at 2.81 and 1 at 2.98 Å) and 1 S at 2.96 Å [SbTe₃S, with angles of 86 to 178°]", "Te1": "2 Sb at 2.78 and 3.20 Å and 3 Rb (1 at 3.51, 1 at 3.52 and 1 at 3.62 Å)", "Te2": "2 Sb at 2.81 and 3.07 Å (86° apart) and 3 Rb (1 at 3.65, 1 at 3.66 and 1 at 4.25 Å)", "Te3": "2 Sb at 2.84 and 2.98 Å (92° apart) and 3 Rb (1 at 3.70, 1 at 3.71 and 1 at 4.00 Å)", "S": "2 Sb at 2.39 and 2.96 Å (97° apart) and 3 Rb at 3.32 Å"}, "lowest_mixture_of_other_formulas": [{"formula": "RbSbTe2", "space_group": "R-3m", "share_of_atoms": 0.75, "formation_energy_eV_per_atom": -0.606, "structure_is_by_analogy": true}, {"formula": "RbSbS2", "space_group": "P-1", "share_of_atoms": 0.25, "formation_energy_eV_per_atom": -0.873, "structure_is_from": "the Materials Project"}], "energy_above_that_mixture_meV_per_atom": 33}, "structure": {"cell": {"a": 6.523, "b": 6.91, "c": 7.511, "alpha": 105.6, "beta": 100.64, "gamma": 98.82}, "sites": [["Rb", "1a", 0, 0, 0], ["Rb", "1a", 0.3532, 0.7246, 0.5734], ["Sb", "1a", 0.5572, 0.4106, 0.922], ["Sb", "1a", 0.7291, 0.255, 0.3995], ["Te", "1a", 0.3295, 0.1949, 0.4815], ["Te", "1a", 0.7887, 0.6414, 0.3378], ["Te", "1a", 0.9509, 0.4365, 0.81], ["S", "1a", 0.5123, 0.0899, -0.01]], "relaxed_in": "r²SCAN+rVV10", "before_relaxation": {"source": "a calculated one from the Open Quantum Materials Database", "space_group": "P1", "cell": {"a": 7.05, "b": 7.407, "c": 7.69, "alpha": 111.64, "beta": 107.01, "gamma": 96.3}, "sites": [["Rb", "1a", 0, 0, 0], ["Rb", "1a", 0.324, 0.7117, 0.5391], ["Sb", "1a", 0.5588, 0.3971, 0.9963], ["Sb", "1a", 0.722, 0.2581, 0.4773], ["Te", "1a", 0.3407, 0.205, 0.5239], ["Te", "1a", 0.788, 0.6297, 0.4551], ["Te", "1a", 0.9363, 0.4634, 0.9344], ["S", "1a", 0.5281, 0.0841, 0.0333]]}}, "notes_on_the_results": {"notes": ["DFT reaches this structure both by itself and after a learned potential has taken the relaxation's first steps. No distortion of lower symmetry was looked for, except any that an order of spins or orbitals brings, so the crystal may be unstable against one.", "The crystal's relaxation moved far from the starting structure.", "Through its 3 Te and 1 S, each Sb shares edges with 2 Sb. That count leaves out Rb.", "No moments survive from a start with parallel spins.", "The band gap is indirect, from a point near k = (0.1, −0.57, 0.2) to the zone-boundary point k = (0.5, 0.5, −0.5). The least direct gap lies at a point near k = (0.43, −0.51, 0.32). Here k is in the reciprocal axes of the conventional cell."], "on_the_method": {"known_error": "On compounds with a large volume per atom in our tests, it missed measured formation enthalpies by 0.06 eV per atom and volumes by 1.7% on average. Its competing phases and elements may have used any of our builds. Put on one zero, their energies agreed within 0.13 meV per atom in nine of ten, but about one magnetic run in fifty ended in another state."}}, "run_times": {"relaxation_and_ground_state": ["The learned potential PET-MAD, first guess at the structure, which DFT may not use (8 atoms): 11 s on 4 vCPUs (AMD EPYC).", "r²SCAN+rVV10 single point, 2 runs (8 atoms): 12 s (3×3×3 k-mesh) and 32 s (36 k-points, spin-polarised) on 4 vCPUs (Intel Xeon).", "r²SCAN+rVV10 single point (8 atoms, 36 k-points, spin-polarised): 11 s on 16 vCPUs (Intel Xeon).", "r²SCAN+rVV10 relaxation, 6 runs (8 atoms): from 10 s (3×3×3 k-mesh, 2 steps) to 52 s (140 k-points, 8 steps) on 16 vCPUs (Intel Xeon), summing to 2.7 min.", "r²SCAN+rVV10 single point with band energies, 3 runs (8 atoms, 36 k-points): from 12 s (bands at 45 k-points) to 22 s (bands at 69 k-points) on 16 vCPUs (Intel Xeon), summing to 49 s.", "r²SCAN+rVV10 single point with band energies (8 atoms, 36 k-points, bands at 15 k-points): 22 s on 4 vCPUs (Intel Xeon).", "r²SCAN+rVV10+SOC single point with band energies, 2 runs (8 atoms, 3×3×3 k-mesh): 17 s (bands at 15 k-points) and 29 s (with a search for the band edges over many further k-points) on 16 vCPUs (Intel Xeon).", "Together these used 76 vCPU-minutes."]}}